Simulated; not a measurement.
{"formula": "ZnIn2Te2S2", "space_group": "C2", "property": "spin–orbit splittings at the band edges", "method": {"name": "r²SCAN with spin–orbit coupling", "program": "dft", "known_error": "In our tests on 11 semiconductors with no atom heavier than tellurium, r²SCAN's split-off energies were typically 5% under the measured ones (in Carrier and Wei, arXiv:cond-mat/0403409), while its gaps are usually too narrow, and its spin splittings have had only one test against measurement (Sakano et al., arXiv:1205.3005)."}, "notes": ["The bands, and so the gap, were made self-consistent with spin–orbit coupling, with no atom moved.", "Coordinates of k are in the reciprocal axes of the conventional cell.", "The remaining notes are on the crystal's structure and ground state.", "Without spin–orbit coupling, a narrow gap in r²SCAN+rVV10 of a compound of Sb, Te, Hg or Tl can be too wide as well as too narrow."], "caution": "Some of these results are doubtful; see the notes after them.", "structure": {"cell": {"a": 8.179, "b": 11.522, "c": 5.893, "beta": 133.61}, "sites": [["Zn", "2a", 0, 0, 0], ["In", "2a", 0, 0.5071, 0], ["In", "2b", 0, 0.7756, 0.5], ["Te", "4c", 0.204, 0.1469, 0.4742], ["S", "4c", 0.2437, 0.8869, 0.004]], "relaxed_in": "r²SCAN+rVV10", "starting_structure": "a calculated one from the Open Quantum Materials Database"}, "values": {"r²SCAN_gap_without_the_coupling_eV": 1.12, "r²SCAN_gap_with_the_coupling_eV": 1.04, "valence_top_at": "near k = (0, 0, 0.01)", "conduction_bottom_at": "near k = (0, 0, 0.01)", "valence_spin_splitting_meV": 9, "valence_spin_splitting_coefficient_α_eV_Å": 0.19, "conduction_spin_splitting_meV": 6, "conduction_spin_splitting_coefficient_α_eV_Å": 0.31}, "ground_state": {"method": "r²SCAN+rVV10", "program": "dft", "energy_above_hull_meV_per_atom": 64, "magnetic_order": "none"}, "notes_on_the_results": {"notes": ["Without the coupling, the valence edge at Γ has three levels within 570 meV. With it, the second pair of levels there lies 477 meV lower than the first, and the third 879 meV lower. The closest fit to one threefold level has a split-off energy of 507 meV. That doesn't count as a value, since levels so far apart may be unrelated, and fit by chance.", "Without the coupling, the conduction edge isn't a threefold level that lies clear of the other bands, so it gets no split-off energy.", "Spins at the valence edge: the band's two branches lie 9.2 meV apart. The edge lies 0.027 Å⁻¹ from Γ, where time reversal makes them meet, and 1.2 meV higher than the band there. Near Γ they part by 2αk, with a linear coefficient α of 0.19 eV Å roughly along [1 0 3], 0.14 along [3 0 1], and next to nothing at right angles to both. The spins point towards the point or away from it, in a radial pattern, one way where k lies roughly along [1 0 1] and the other way where it lies across that. Their component along any one axis makes up at most 58% of their squared length, with each direction of k weighted by its splitting squared. Rashba's pattern makes up 1% of the spins' squared length, with the same weights.", "Spins at the conduction edge: the band's two branches lie 5.6 meV apart. The edge lies 0.009 Å⁻¹ from Γ, where time reversal makes them meet, and 1.2 meV lower than the band there. Near Γ they part by 2αk, with a linear coefficient α of 0.31 eV Å along [1 0 3], 0.21 along [2 0 1], and next to nothing at right angles to both. The spins circle round the point at right angles to k, in Rashba's pattern. Their component along any one axis makes up at most 68% of their squared length, with each direction of k weighted by its splitting squared. Rashba's pattern makes up 94% of the spins' squared length, with the same weights."]}, "run_times": {"this_property": ["r²SCAN single point, 2 runs (7 atoms): 10 s (48 k-points) and 23 s (200 k-points) on 4 vCPUs (AMD EPYC).", "r²SCAN single point with band energies, 2 runs (7 atoms, 48 k-points): 13 s (bands at 26 k-points) and 26 s (bands at 109 k-points) on 4 vCPUs (AMD EPYC).", "r²SCAN+SOC single point with band energies (7 atoms, 48 k-points, with a search for the band edges over many further k-points): 24 s on 16 vCPUs (AMD EPYC).", "Together these used 11 vCPU-minutes."]}}